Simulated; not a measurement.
{"formula": "KSbO3", "space_group": "R-3", "property": "relaxed structure and formation energy", "method": {"name": "r²SCAN", "program": "dft", "known_error": "On oxides and halides in our tests, it missed measured formation enthalpies by 0.07 eV per atom and volumes by 1% on average. Its competing phases and elements may have used any of our builds. Put on one zero, their energies agreed within 0.13 meV per atom in nine of ten, but about one magnetic run in fifty ended in another state."}, "notes": ["A learned potential took the relaxation's first steps, and DFT finished it. No distortion of lower symmetry was looked for, except any that an order of spins or orbitals brings, so the crystal may be unstable against one.", "The values with spin–orbit coupling rest on a further run, with no atom moved. All the others leave it out.", "The hull is built from a list of measured and predicted phases of these elements, in the same method. Most of those were relaxed by a learned potential and then loosely by DFT, which in a few left the potential's cell as it was.", "The formation energy is relative to bcc K, rhombohedral Sb and O₂ molecules.", "A real form can lie above another if it is made at high pressure or temperature. DFT can also misrank two forms, as r²SCAN puts rutile above anatase, and hcp Co above bcc.", "The gap in r²SCAN is typically 20 to 30% too narrow, by our tests."], "values": {"formation_energy_eV_per_atom": -1.781, "energy_above_hull_meV_per_atom": 6, "cohesive_energy_eV_per_atom": 4.16, "band_gap_eV": 3.6, "gap_is_direct": false, "least_direct_gap_eV": 3.8, "density_g_per_cm3": 4.5, "volume_Å3_per_atom": 15.4, "magnetic_order": "none", "formation_energy_with_spin_orbit_eV_per_atom": -1.773, "band_gap_with_spin_orbit_eV": 3.6, "least_direct_gap_with_spin_orbit_eV": 3.79, "dimensions_of_bonding": 3, "is_polar": false, "nearest_neighbours_Å": {"Sb–O": 2.0, "K–O": 2.59}, "neighbours": {"K": "6 O (3 at 2.59 and 3 at 2.88 Å) [3 more O at 3.56 Å]", "Sb": "6 O (3 at 2.00 and 3 at 2.02 Å) [SbO₆ octahedron, angles 78 to 102°]", "O": "2 Sb at 2.00 and 2.02 Å (102° apart) and 2 K at 2.59 and 2.88 Å"}, "shortest_distances_of_other_pairs_Å": {"Sb–Sb": 3.12, "K–K": 3.25, "K–Sb": 3.56}, "lowest_mixture_of_other_formulas": [{"formula": "K3Sb5O14", "space_group": "Pba2", "share_of_atoms": 0.733, "formation_energy_eV_per_atom": -1.687}, {"formula": "K3SbO4", "space_group": "P-1", "share_of_atoms": 0.267, "formation_energy_eV_per_atom": -1.741, "structure_is_by_analogy": true}], "energy_above_that_mixture_meV_per_atom": -79}, "measured": ["The measured melting point is 1683 K, by quenching sealed specimens (Waring et al., Journal of Research of the National Bureau of Standards Section A: Physics and Chemistry, 1976).", "Measured: volume 15.11 Å³/atom (diffraction)."], "structure": {"cell": {"a": 5.397, "c": 18.313}, "sites": [["K", "6c", 0, 0, 0.1416], ["Sb", "6c", 0, 0, 0.336], ["O", "18f", 0.0049, 0.4, 0.9379]], "relaxed_in": "r²SCAN", "before_relaxation": {"source": "a calculated one from the Materials Project", "space_group": "R-3", "cell": {"a": 5.398, "c": 18.267}, "sites": [["K", "6c", 0, 0, 0.1418], ["Sb", "6c", 0, 0, 0.3361], ["O", "18f", 0.0051, 0.4006, 0.9376]]}}, "notes_on_the_results": {"notes": ["Through its 6 O, Sb shares edges with 3 Sb. That count leaves out K.", "The crystal lies 6 meV per atom above another structure of this formula, a measured one (COD 1011292) in space group Pn-3. That structure has a formation energy of −1.786 eV per atom and 14.8 Å³ per atom, and is listed with 60 atoms in its primitive cell. On its own mesh of k-points, that structure's gap is 2.8 eV in r²SCAN.", "The relaxed crystal is itself among the listed phases, one from the Materials Project, and the Materials Project or the COD lists a sample in its space group.", "No moments survive from a start with parallel spins.", "The band gap is indirect, from a point near k = (0.32, −0.18, 0.77) to Γ. The least direct gap lies at Γ. Here k is in the reciprocal axes of the conventional cell."]}, "run_times": {"relaxation_and_ground_state": ["r²SCAN single point, 3 runs (10 atoms): from 6 s (50 k-points) to 15 s (245 k-points) on 4 vCPUs, summing to 36 s.", "r²SCAN relaxation (10 atoms, 81 k-points, 5 steps): 13 s on 4 vCPUs (AMD EPYC).", "r²SCAN single point with band energies, 3 runs (10 atoms, 81 k-points): from 9 s (bands at 19 k-points) to 17 s (bands at 89 k-points) on 4 vCPUs (AMD EPYC), summing to 37 s.", "r²SCAN+SOC single point with band energies (10 atoms, 50 k-points, bands at 10 k-points): 6 s on 16 vCPUs (AMD EPYC).", "Together these used 7.3 vCPU-minutes."]}}